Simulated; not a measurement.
{"formula": "CuAl4", "space_group": "I4/m", "property": "Bader charges", "method": {"name": "r²SCAN, with Bader's analysis of the density", "program": "our DFT code", "known_error": "In our tests on over 100 crystals, our DFT code's and VASP's mean charges of an element differed by 0.01 e in the median, and by about 0.3 e at most, in perchlorates, where our DFT code's match a calculation with all the electrons."}, "notes": ["A Bader charge is not an oxidation state: in a salt it's usually smaller, and in an alloy it also counts how the atoms share the space.", "Our own script averages the atoms' charges, and gives any maximum of the density on a bond between two like atoms of a non-metal or metalloid to those atoms.", "Electrons between the atoms, as in an electride, count as an atom's unless the density has a maximum there."], "structure": {"cell": {"a": 6.186, "c": 3.914}, "sites": [["Cu", "2a", 0, 0, 0], ["Al", "8h", 0.202, 0.3952, 0]], "relaxed_in": "r²SCAN", "starting_structure": "a calculated one from the Alexandria database"}, "values": {"mean_charges_e": {"Cu": -0.85, "Al": 0.21}, "mean_basin_volumes_Å3": {"Cu": 16.8, "Al": 14.5}}, "ground_state": {"method": "r²SCAN", "program": "our DFT code", "energy_above_hull_meV_per_atom": 107, "magnetic_order": "none"}, "run_times": {"this_property": ["Our DFT code, r²SCAN single point with Bader charges (5 atoms, 1,215 k-points): 14 s on 4 vCPUs (Intel Xeon)."]}}